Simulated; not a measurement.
{"material": "amorphous SiO₂/largely crystalline HfO₂ with an oxide layer of 75% V and 25% Ta", "family": "dipole layers between amorphous silica and largely crystalline hafnia", "design": {"dopant": "Ta", "codopant": "V", "share": 75}, "added_cations_1e14_per_cm2": {"Ta": 1.81, "V": 5.44}, "method": "Learned potentials made this structure. NEP89 quenched the two films, and PET-MAD relaxed them, and then, with every mass set to 25 u, melted the middle of the stack at 5000 K, held it at 3200 K for 4.5 ps, cooled it to 1400 K in 9 ps and then to 100 K, and relaxed it. r²SCAN at 500 eV (PAW, Γ point, dipole correction) then relaxed it for up to 12 steps, towards 0.12 eV/Å. Atoms tagged 0 stayed where the potentials put them, and those tagged 2 moved as one body. The undoped stacks' and crystalline oxides' values were calculated beforehand in the DFT code, with the same PAW files. A threshold shift is the vacuum step of a blank, which is the same stack with a layer of HfO₂, less this stack's.", "check_against_measurements": "This method missed its check: for six elements, differences between mean shifts were 0.32 V off, where 0.25 was allowed and predicting no change gives 0.44. That supports a large change's direction, and not its size. The other quantities are unchecked. No measured shift was compared for V.", "limits": "There is no silicon channel, gate metal or fixed charge, and the layer was put at the interface by hand. The potentials have no explicit long-range electrostatics. PET-MAD's energies favour large dipoles more than r²SCAN's do, so it probably exaggerates differences between layers. The slab's free faces can set its gap. The melt's height is fixed by an assumed volume for each oxide, which the added thickness mostly repeats.", "note": "This is one small glass. Its step scatters from glass to glass by 0.6 to 1.2 V, depending on the layer, so only the mean of many is a prediction. A state's shares are as the DFT code divides it among the atoms, and another division would give other shares.", "zero_of_the_shifts": "The blank only adds HfO₂ to HfO₂, which should shift nothing, yet its vacuum step lies 0.26 ± 0.05 V from that of the stack with no layer, for an unknown cause. So the zero of these shifts is unsure by about that much, and those from the blank were mostly more negative than the measured ones.", "threshold_shift_of_all_cells_V": {"mean": -0.383, "standard_error": 0.068, "cells": 124, "mean_from_the_stack_with_no_layer": -0.123}, "r2SCAN": {"vacuum_step_hafnia_less_silica_eV": -1.611, "slab_gap_eV": 2.197, "highest_filled_state_shares": {"O": 0.93, "Si": 0.0, "Hf": 0.05, "V": 0.02, "Ta": 0.0}, "lowest_empty_state_shares": {"O": 0.27, "Si": 0.0, "Hf": 0.03, "V": 0.7, "Ta": 0.0}, "threshold_shift_V": -0.312, "largest_force_left_eV_per_angstrom": 1.183, "dopants": {"Ta": {"effective_coordination_number": 5.45, "oxygen_bond_angstrom": 1.969, "share_of_its_oxygens_on_Si": 0.0, "share_of_its_oxygens_on_Hf": 0.92}, "V": {"effective_coordination_number": 3.95, "oxygen_bond_angstrom": 1.724, "share_of_its_oxygens_on_Si": 0.04, "share_of_its_oxygens_on_Hf": 0.74}}, "Si_O_Si_bridges": 47, "oxygens_on_one_Si": 2, "O_O_bonds": 0}, "structure_from_the_learned_potentials": {"cell_angstrom": [10.5, 10.5, 30.0], "elements": "O O O O O Si O Si O O O O Si O Si O Si O Si O O O O Si O Si Si Si O Si O O O Si O Si Si O Si Si O O Si O O Si O Si O O O O O O O Si Si O O O O Si O O O O O O Si O O Si O O O O Hf O Hf Hf Hf Hf O O O O O O O Hf O O O O O O Hf O Hf Hf O O O O O O Hf O O O O Hf O Hf O O O Hf O Hf O O O O Hf O O O O O Hf Hf Hf O O Hf Hf O O Hf O Hf Hf Hf O O O O O V V O V V O O O O V O O Ta O O V Ta O O O O O O", "tags": "1110100010101001100111111110100100011111110100100011001110100000010000101121112222212122212111212212111121221121212122222211221222121111121121121111111111111111111111111111", "positions_angstrom": [[4.163, 1.812, 10.338], [2.443, 7.756, 9.966], [5.599, 5.948, 11.456], [7.817, 4.798, 8.039], [10.182, 3.961, 12.196], [1.522, 1.25, 6.288], [5.402, 3.393, 7.782], [4.64, 0.647, 6.419], [5.859, 10.165, 12.897], [2.52, 8.545, 5.468], [4.013, 4.67, 9.812], [1.077, 5.396, 6.769], [4.499, 0.45, 9.509], [9.558, 6.74, 8.0], [8.636, 4.002, 6.883], [5.72, 2.69, 17.388], [2.781, 7.729, 11.561], [3.071, 0.876, 6.174], [10.462, 2.067, 8.642], [3.961, 8.796, 11.878], [1.592, 8.328, 12.491], [7.51, 6.708, 9.735], [3.66, 0.953, 12.75], [9.536, 5.327, 11.635], [9.559, 0.862, 9.344], [10.494, 8.234, 12.318], [4.254, 9.954, 13.001], [1.106, 8.886, 6.186], [8.028, 5.681, 12.128], [4.436, 5.568, 5.787], [0.708, 10.421, 5.725], [0.545, 2.914, 9.871], [4.964, 9.688, 5.786], [10.241, 6.297, 6.581], [1.336, 2.779, 5.683], [6.608, 9.758, 11.518], [4.246, 5.097, 11.359], [2.283, 3.07, 20.85], [3.568, 2.265, 11.795], [9.446, 0.283, 10.878], [3.662, 9.327, 14.359], [9.53, 5.073, 10.038], [2.011, 4.146, 6.315], [7.905, 0.192, 11.331], [1.316, 8.785, 7.812], [4.153, 4.334, 8.267], [2.025, 2.705, 11.893], [5.995, 3.208, 6.258], [0.04, 7.7, 5.803], [4.352, 5.691, 7.408], [10.33, 6.696, 11.884], [10.05, 9.289, 11.154], [7.597, 3.036, 6.152], [9.241, 5.176, 5.913], [3.072, 10.183, 9.397], [0.484, 2.736, 11.478], [7.02, 6.647, 11.281], [9.753, 3.099, 7.624], [7.018, 8.199, 11.714], [5.626, 4.54, 5.393], [3.855, 8.33, 7.707], [4.02, 8.399, 6.077], [4.667, 7.1, 5.341], [5.421, 1.825, 5.654], [1.115, 1.322, 7.833], [5.654, 10.084, 10.24], [2.792, 3.655, 7.668], [5.012, 0.698, 8.004], [2.661, 8.774, 8.729], [3.067, 4.83, 5.273], [4.308, 3.685, 12.18], [8.626, 5.834, 8.969], [9.574, 1.01, 17.999], [0.391, 2.438, 19.457], [2.28, 2.047, 24.726], [0.983, 10.122, 19.033], [4.185, 9.443, 20.597], [5.729, 3.048, 20.682], [7.53, 8.445, 24.299], [2.278, 5.859, 23.203], [0.529, 8.446, 24.301], [0.53, 3.194, 24.301], [7.53, 6.972, 22.911], [9.181, 0.454, 20.838], [0.529, 9.696, 22.716], [9.23, 3.022, 20.975], [0.53, 1.723, 22.911], [5.781, 7.3, 24.725], [0.53, 4.446, 22.718], [5.751, 1.562, 19.3], [9.277, 9.739, 24.672], [9.325, 0.48, 14.89], [2.02, 5.491, 17.955], [7.027, 7.908, 18.037], [9.278, 2.047, 24.724], [6.903, 10.287, 18.847], [4.03, 8.445, 24.302], [7.528, 1.722, 22.91], [3.202, 9.711, 16.171], [5.779, 5.858, 23.203], [7.072, 0.555, 16.527], [2.308, 0.239, 21.116], [5.78, 5.56, 21.127], [9.243, 8.439, 20.575], [2.279, 7.298, 24.727], [0.451, 3.996, 16.287], [5.778, 0.609, 23.2], [9.279, 7.298, 24.726], [1.979, 2.044, 17.413], [5.995, 8.229, 20.77], [4.027, 4.444, 22.72], [0.651, 9.065, 20.685], [7.529, 9.696, 22.715], [5.93, 6.672, 19.372], [4.027, 9.695, 22.718], [0.783, 7.523, 19.211], [2.277, 9.74, 24.675], [2.279, 0.61, 23.201], [0.53, 6.973, 22.912], [9.279, 0.61, 23.2], [5.779, 2.049, 24.726], [5.779, 4.49, 24.677], [2.455, 8.14, 17.284], [9.271, 5.484, 21.162], [7.529, 3.194, 24.301], [4.029, 1.722, 22.912], [2.258, 5.62, 20.806], [4.029, 6.971, 22.915], [7.527, 4.446, 22.718], [2.276, 4.489, 24.678], [7.574, 4.216, 20.6], [9.28, 5.859, 23.202], [7.576, 9.428, 20.601], [10.081, 4.871, 18.799], [6.438, 2.505, 14.73], [0.548, 8.736, 17.526], [4.007, 4.177, 20.6], [9.279, 4.488, 24.674], [2.519, 8.187, 20.828], [10.486, 1.648, 16.189], [5.78, 9.74, 24.674], [2.215, 1.498, 19.508], [0.351, 4.204, 20.645], [4.029, 3.194, 24.302], [3.331, 3.924, 15.653], [7.228, 8.937, 15.237], [10.456, 6.812, 16.751], [5.114, 9.224, 16.887], [4.231, 7.991, 19.091], [1.662, 3.883, 14.945], [6.735, 9.32, 17.091], [1.478, 5.04, 13.893], [9.259, 1.672, 19.552], [8.868, 9.361, 15.041], [5.788, 0.355, 21.064], [4.008, 0.299, 19.084], [3.869, 2.761, 18.95], [3.997, 1.06, 16.01], [0.409, 5.359, 17.438], [3.122, 6.163, 11.862], [9.229, 9.064, 16.674], [2.667, 6.902, 19.249], [8.743, 2.725, 16.167], [10.231, 1.343, 11.824], [7.079, 2.228, 16.153], [3.766, 2.612, 16.913], [7.69, 2.415, 19.228], [9.701, 8.497, 13.728], [4.216, 5.542, 19.081], [1.114, 2.309, 14.55], [7.238, 5.277, 18.998], [1.214, 10.248, 16.246]]}, "structure_after_r2SCAN": {"cell_angstrom": [10.5, 10.5, 30.0], "elements": "O O O O O Si O Si O O O O Si O Si O Si O Si O O O O Si O Si Si Si O Si O O O Si O Si Si O Si Si O O Si O O Si O Si O O O O O O O Si Si O O O O Si O O O O O O Si O O Si O O O O Hf O Hf Hf Hf Hf O O O O O O O Hf O O O O O O Hf O Hf Hf O O O O O O Hf O O O O Hf O Hf O O O Hf O Hf O O O O Hf O O O O O Hf Hf Hf O O Hf Hf O O Hf O Hf Hf Hf O O O O O V V O V V O O O O V O O Ta O O V Ta O O O O O O", "tags": "1110100010101001100111111110100100011111110100100011001110100000010000101121112222212122212111212212111121221121212122222211221222121111121121121111111111111111111111111111", "positions_angstrom": [[4.21, 1.796, 10.346], [2.515, 7.789, 10.007], [5.644, 5.895, 11.49], [7.817, 4.798, 8.039], [10.4, 4.14, 12.213], [1.522, 1.25, 6.288], [5.402, 3.393, 7.782], [4.64, 0.647, 6.419], [5.968, 10.196, 12.895], [2.52, 8.545, 5.468], [4.028, 4.663, 9.817], [1.077, 5.396, 6.769], [4.51, 0.434, 9.507], [9.558, 6.74, 8.0], [8.636, 4.002, 6.883], [6.338, 3.266, 17.397], [2.863, 7.743, 11.601], [3.071, 0.876, 6.174], [10.462, 2.067, 8.642], [4.058, 8.756, 12.034], [1.689, 8.366, 12.524], [7.497, 6.682, 9.744], [3.734, 0.95, 12.763], [9.612, 5.439, 11.658], [9.561, 0.891, 9.347], [10.595, 8.385, 12.348], [4.376, 9.987, 13.064], [1.106, 8.886, 6.186], [8.084, 5.686, 12.153], [4.436, 5.568, 5.787], [0.708, 10.421, 5.725], [0.538, 2.956, 9.853], [4.964, 9.688, 5.786], [10.241, 6.297, 6.581], [1.336, 2.779, 5.683], [6.641, 9.736, 11.497], [4.271, 5.085, 11.362], [2.955, 3.979, 20.983], [3.589, 2.239, 11.79], [9.468, 0.365, 10.888], [3.94, 9.554, 14.554], [9.57, 5.157, 10.065], [2.011, 4.146, 6.315], [7.934, 0.155, 11.284], [1.316, 8.785, 7.812], [4.153, 4.334, 8.267], [2.027, 2.577, 11.853], [5.995, 3.208, 6.258], [0.04, 7.7, 5.803], [4.352, 5.691, 7.408], [10.289, 6.866, 11.933], [10.205, 9.439, 11.173], [7.597, 3.036, 6.152], [9.241, 5.176, 5.913], [3.071, 10.191, 9.394], [0.505, 2.819, 11.463], [7.049, 6.622, 11.302], [9.753, 3.099, 7.624], [7.036, 8.179, 11.72], [5.626, 4.54, 5.393], [3.855, 8.33, 7.707], [4.02, 8.399, 6.077], [4.667, 7.1, 5.341], [5.421, 1.825, 5.654], [1.115, 1.322, 7.833], [5.646, 10.04, 10.244], [2.792, 3.655, 7.668], [5.012, 0.698, 8.004], [2.661, 8.774, 8.729], [3.067, 4.83, 5.273], [4.278, 3.677, 12.193], [8.626, 5.834, 8.969], [10.195, 1.951, 18.14], [1.064, 3.392, 19.567], [2.927, 2.983, 24.854], [1.551, 10.913, 19.143], [4.768, 10.362, 20.752], [6.362, 3.992, 20.807], [8.177, 9.38, 24.427], [2.925, 6.794, 23.332], [1.176, 9.382, 24.43], [1.177, 4.13, 24.429], [8.177, 7.907, 23.039], [9.852, 1.37, 20.939], [1.176, 10.632, 22.845], [9.925, 3.956, 21.109], [1.177, 2.659, 23.04], [6.428, 8.236, 24.853], [1.177, 5.382, 22.847], [6.361, 2.494, 19.438], [9.924, 10.674, 24.801], [9.942, 0.914, 14.936], [2.077, 5.927, 18.97], [7.648, 8.788, 18.255], [9.926, 2.983, 24.853], [7.452, 11.199, 18.92], [4.677, 9.38, 24.43], [8.176, 2.658, 23.039], [3.71, 10.292, 16.298], [6.426, 6.794, 23.331], [7.766, 1.211, 16.532], [2.926, 1.152, 21.234], [6.406, 6.509, 21.249], [9.78, 9.361, 20.734], [2.926, 8.234, 24.856], [1.015, 4.55, 16.62], [6.425, 1.545, 23.329], [9.926, 8.234, 24.855], [2.64, 2.651, 17.547], [6.591, 9.169, 20.893], [4.674, 5.38, 22.848], [1.178, 9.995, 20.85], [8.176, 10.631, 22.844], [6.427, 7.575, 19.517], [4.674, 10.63, 22.846], [1.283, 8.348, 19.522], [2.924, 10.675, 24.804], [2.926, 1.545, 23.33], [1.177, 7.908, 23.04], [9.926, 1.546, 23.328], [6.426, 2.984, 24.854], [6.426, 5.426, 24.806], [2.972, 8.737, 17.546], [9.949, 6.442, 21.248], [8.176, 4.13, 24.43], [4.676, 2.658, 23.04], [2.947, 6.573, 21.182], [4.676, 7.907, 23.043], [8.174, 5.381, 22.846], [2.923, 5.425, 24.806], [8.267, 5.186, 20.659], [9.927, 6.795, 23.331], [8.14, 10.376, 20.72], [10.04, 5.433, 18.902], [6.89, 3.052, 14.701], [1.092, 9.408, 17.752], [4.645, 5.066, 20.737], [9.926, 5.424, 24.803], [3.07, 9.109, 21.037], [10.98, 2.188, 16.228], [6.427, 10.676, 24.803], [2.847, 2.404, 19.635], [1.049, 5.21, 20.705], [4.676, 4.13, 24.431], [3.829, 4.591, 15.815], [7.7, 9.542, 15.477], [11.106, 7.352, 17.124], [5.605, 9.987, 17.099], [4.739, 8.882, 19.317], [2.113, 4.539, 15.192], [7.232, 10.118, 17.27], [1.74, 5.694, 14.184], [9.914, 2.646, 19.718], [9.342, 9.832, 15.11], [6.423, 1.286, 21.191], [4.634, 1.203, 19.236], [4.51, 3.645, 18.994], [4.473, 1.647, 15.986], [0.733, 5.855, 17.82], [3.166, 6.166, 11.87], [9.896, 9.499, 16.667], [3.165, 7.78, 19.571], [9.296, 3.33, 15.965], [10.104, 1.521, 11.836], [7.637, 2.853, 16.086], [4.361, 3.201, 16.956], [8.314, 3.322, 19.408], [9.894, 8.817, 13.764], [4.677, 6.446, 19.212], [1.634, 2.971, 14.706], [7.624, 6.127, 19.046], [1.757, 10.861, 16.411]]}, "run_times": ["melt and quench of 2 cells with the learned potential PET-MAD, 64 runs (172 atoms): 4,335 to 5,712 s each on 4 vCPUs (AMD EPYC).", "r²SCAN relaxation, 128 runs (172 atoms): 114 to 1,247 s each on 16 vCPUs (AMD EPYC, Intel Xeon).", "HSE06 single point, 4 runs (172 atoms): 740 to 2,369 s each on 16 vCPUs (AMD EPYC, Intel Xeon)."]}